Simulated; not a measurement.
{"formula": "Mg2NbNi3Sb3", "space_group": "Cc", "property": "relaxed structure and formation energy", "method": {"name": "r²SCAN", "program": "dft", "known_error": "On compounds other than oxides and halides in our tests, it missed measured formation enthalpies by 0.06 eV per atom and volumes by 1.6% on average. Its competing phases and elements may have used one too. Put on one zero, their energies agreed within 0.13 meV per atom in nine of ten, but about one magnetic run in fifty ended in another state."}, "notes": ["A learned potential took the relaxation's first steps, and DFT finished it. No distortion of lower symmetry was looked for, except any that an order of spins or orbitals brings, so the crystal may be unstable against one.", "The values with spin–orbit coupling rest on a further run, with no atom moved. All the others leave it out.", "The hull is built from a list of measured and predicted phases of these elements, in the same method. Most of those were relaxed by a learned potential and then loosely by DFT, which in a few left the potential's cell as it was.", "In our tests the cohesive energies of 22 transition metals missed by 0.4 eV per atom on average, and a compound carries its elements' errors in proportion.", "A label such as Mg1 counts that element's sites, in the structure's order."], "caution": "Some of these results are doubtful; see the notes after them.", "values": {"formation_energy_eV_per_atom": -0.495, "energy_above_hull_meV_per_atom": 0, "cohesive_energy_eV_per_atom": 3.99, "band_gap_eV": 0.52, "gap_is_direct": true, "least_direct_gap_eV": 0.52, "density_g_per_cm3": 6.98, "volume_Å3_per_atom": 18.04, "magnetic_order": "none", "formation_energy_with_spin_orbit_eV_per_atom": -0.492, "band_gap_with_spin_orbit_eV": 0.52, "least_direct_gap_with_spin_orbit_eV": 0.52, "dimensions_of_bonding": 3, "is_polar": true, "nearest_neighbours_Å": {"Nb–Ni": 2.48, "Ni–Sb": 2.57, "Mg–Ni": 2.62}, "neighbours": {"Mg1 and Mg2": "4 Ni at 2.62 to 2.70 Å and 6 Sb at 2.95 to 3.02 Å", "Nb": "4 Ni (2 at 2.48, 1 at 2.53 and 1 at 2.54 Å) and 6 Sb at 3.00 to 3.06 Å", "Ni1 and Ni2": "1 Nb at 2.48 Å, 4 Sb at 2.57 to 2.66 Å and 3 Mg at 2.62 to 2.65 Å", "Ni3": "2 Nb at 2.53 and 2.54 Å, 4 Sb (2 at 2.57, 1 at 2.64 and 1 at 2.66 Å) and 2 Mg at 2.68 and 2.70 Å", "Sb1 and Sb3": "4 Ni at 2.57 to 2.66 Å, 4 Mg at 2.95 to 3.02 Å and 2 Nb at 3.02 to 3.06 Å", "Sb2": "4 Ni (2 at 2.57, 1 at 2.58 and 1 at 2.64 Å), 4 Mg (3 at 3.00 and 1 at 3.01 Å) and 2 Nb at 3.00 and 3.01 Å"}, "lowest_mixture_of_other_formulas": [{"formula": "MgNiSb", "space_group": "F-43m", "share_of_atoms": 0.667, "formation_energy_eV_per_atom": -0.439, "structure_is_from": "the Materials Project"}, {"formula": "Nb3Ni5Sb5", "space_group": "C2", "share_of_atoms": 0.247, "formation_energy_eV_per_atom": -0.367, "structure_is_from": "OQMD"}, {"formula": "Nb3Sb", "space_group": "Pm-3n", "share_of_atoms": 0.065, "formation_energy_eV_per_atom": -0.364, "structure_is_from": "the Materials Project"}, {"formula": "NbNi3", "space_group": "Pmmn", "share_of_atoms": 0.022, "formation_energy_eV_per_atom": -0.281, "structure_is_from": "the Materials Project"}], "energy_above_that_mixture_meV_per_atom": -82}, "structure": {"cell": {"a": 7.361, "b": 12.738, "c": 7.344, "beta": 109.42}, "sites": [["Mg", "4a", 0, 0.0835, 0], ["Mg", "4a", 0.0048, 0.2507, 0.5004], ["Nb", "4a", 0.0059, 0.4169, 0.004], ["Ni", "4a", 0.3628, 0.4162, 0.1212], ["Ni", "4a", 0.3844, 0.2416, 0.6216], ["Ni", "4a", 0.3881, 0.0762, 0.1369], ["Sb", "4a", 0.2465, 0.0839, 0.7541], ["Sb", "4a", 0.2548, 0.2477, 0.2506], ["Sb", "4a", 0.258, 0.4131, 0.7489]], "relaxed_in": "r²SCAN", "before_relaxation": {"source": "a calculated one from the Open Quantum Materials Database", "space_group": "Cc", "cell": {"a": 7.4, "b": 12.798, "c": 7.378, "beta": 109.44}, "sites": [["Mg", "4a", 0, 0.0834, 0], ["Mg", "4a", 0.006, 0.2501, 0.5003], ["Nb", "4a", 0.0062, 0.4169, 0.0038], ["Ni", "4a", 0.3656, 0.4164, 0.1221], ["Ni", "4a", 0.3842, 0.2425, 0.6223], ["Ni", "4a", 0.3874, 0.0771, 0.1354], ["Sb", "4a", 0.2479, 0.0835, 0.7541], ["Sb", "4a", 0.2554, 0.2477, 0.2502], ["Sb", "4a", 0.2572, 0.4133, 0.7488]]}}, "notes_on_the_results": {"notes": ["With a gap as narrow as this crystal's, r²SCAN can put the wrong valley lowest, as it does in Ge.", "The formation energy is relative to hcp Mg, bcc Nb, ferromagnetic fcc Ni and rhombohedral Sb.", "Another structure of this formula, one from our own calculations in space group Imm2, lies 1 meV per atom above the crystal, which counts as a tie, and has nearly the same volume.", "No moments survive from a start with parallel spins.", "The band gap is direct, at the zone-boundary point k = (0, 1, 0). Here k is in the reciprocal axes of the conventional cell.", "Without spin–orbit coupling, a narrow gap in r²SCAN of a compound of Sb, Te, Hg or Tl can be too wide as well as too narrow."]}, "run_times": {"relaxation_and_ground_state": ["The learned potential PET-OMat, first guess at the structure, which DFT may not use (18 atoms): 8 s on 4 vCPUs (AMD EPYC).", "r²SCAN single point, 2 runs (18 atoms): 28 s (36 k-points) and 41 s (3×3×3 k-mesh, spin-polarised) on 4 vCPUs (AMD EPYC).", "r²SCAN single point, 2 runs (18 atoms): 23 s (5×5×5 k-mesh) and 36 s (192 k-points) on 16 vCPUs.", "r²SCAN relaxation (18 atoms, 4×4×4 k-mesh, 5 steps): 25 s on 16 vCPUs (AMD EPYC).", "r²SCAN single point with band energies, 2 runs (18 atoms, 80 k-points): 19 s (bands at 10 k-points) and 53 s (bands at 130 k-points) on 16 vCPUs (AMD EPYC).", "r²SCAN+SOC single point with band energies (18 atoms, 36 k-points, bands at 9 k-points): 40 s on 16 vCPUs (AMD EPYC).", "Together these used 57 vCPU-minutes."]}}